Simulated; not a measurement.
{"formula": "Ca2ZrO4", "space_group": "Pbam", "property": "orbital make-up of the electronic states", "method": {"name": "r²SCAN, with Löwdin's projections of the states", "program": "our DFT code", "known_error": "In our tests on 61 crystals, our DFT code and VASP agreed within 0.05 eV on a centre and 1 point on a share nine times in ten, but another choice of orbitals often changes a share by 10 to 60% of itself, and typically moves a centre by 0.1 eV, or by 0.3 for an early metal's d and 0.7 for a metal's p."}, "notes": ["Our DFT code projects the states on free atoms' orbitals, made orthogonal by Löwdin's method, and our own script averages over energy, so counts and shares are approximate.", "A shell's centre is the mean energy of the middle 80% of its filled states, over all its element's atoms, and its marks are the means around their 10% and 90% points. Its count includes its share of the bonds, so a formally empty shell has one too.", "What a shell has below the lowest energy that is counted, as in the 2s bands of N, O and F, is left out, so its count can be short.", "Energies are from the valence-band top, and states are counted down to −12 eV. A shell may have gaps between its marks, so its centre is a mean and needn't be a level. Weight in a distant band can pull a mark far out, and the centre too.", "The shares of the highest filled and the lowest empty state are means over any states that are degenerate with them. Those within 0.3 eV can differ, since a flatter band nearby can outweigh that state.", "The rest of the states lies in shells that aren't named, such as most elements' outer s, or in no orbital, as between the atoms. Most metals' empty p shells aren't projected on, so their neighbours' counts and shares take in part of that weight.", "The empty d shell of Ca is projected on for the shares, and not for the counts.", "The d shell of Ca is wide enough to take in part of the neighbours' states, so its weight in the filled states can be too high.", "The remaining notes are on the crystal's structure and ground state.", "The gap in r²SCAN is typically 20 to 30% too narrow, by our tests."], "caution": "The crystal's structure or ground state is in some doubt; see the notes after the results.", "structure": {"cell": {"a": 5.716, "b": 9.854, "c": 3.289}, "sites": [["Ca", "4g", 0.0667, 0.3197, 0], ["Zr", "2b", 0, 0, 0.5], ["O", "4g", 0.2293, 0.0439, 0], ["O", "4h", 0.1389, 0.8055, 0.5]], "relaxed_in": "r²SCAN", "starting_structure": "a calculated one from the Open Quantum Materials Database"}, "values": {"filled_shells": {"Zr 4d": {"electrons_per_atom": 1.8, "centre_eV": -2.62, "lower_mark_eV": -3.3, "upper_mark_eV": -1.5}, "O 2p": {"electrons_per_atom": 5.2, "centre_eV": -1.56, "lower_mark_eV": -3.0, "upper_mark_eV": -0.4}}, "shares_within_0.3_eV_of_the_valence_band_top_percent": {"O 2p": 95, "Ca 3d": 2, "Zr 4d": 1, "the rest": 3}, "shares_within_0.3_eV_of_the_conduction_band_bottom_percent": {"Zr 4d": 60, "Ca 3d": 16, "O 2p": 14, "the rest": 11}, "shares_of_the_highest_filled_state_percent": {"O 2p": 96, "Ca 3d": 1, "the rest": 2}, "shares_of_the_lowest_empty_state_percent": {"Zr 4d": 48, "Ca 3d": 25, "O 2p": 12, "the rest": 14}}, "ground_state": {"method": "r²SCAN", "program": "our DFT code", "energy_above_hull_meV_per_atom": 0, "magnetic_order": "none"}, "notes_on_the_results": {"notes": ["The remaining notes are on the crystal's structure and ground state.", "Learned potentials relaxed some other structures of this formula and put them higher, and DFT didn't calculate them, so one may still be lower."]}, "run_times": {"this_property": ["Our DFT code, r²SCAN single point with density of states, 2 runs (14 atoms, 120 k-points, 1,020-point k-mesh for the density of states): 14 to 16 s each on 16 vCPUs (AMD EPYC).", "Of these, the runs added for the analysis of the shells (methods run: r²SCAN) used 4.3 vCPU-minutes.", "Of these, the runs added for the analysis of the band edges (methods run: r²SCAN) used 3.7 vCPU-minutes.", "A calculation may also rest on runs that weren't added for it."]}}